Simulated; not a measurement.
{"material": "amorphous SiO₂/largely crystalline HfO₂ with an oxide layer of 75% La and 25% B", "family": "dipole layers between amorphous silica and largely crystalline hafnia", "design": {"dopant": "B", "codopant": "La", "share": 75}, "added_cations_1e14_per_cm2": {"B": 1.81, "La": 5.44}, "method": "Learned potentials made this structure. NEP89 quenched the two films, and PET-MAD relaxed them, and then, with every mass set to 25 u, melted the middle of the stack at 5000 K, held it at 3200 K for 4.5 ps, cooled it to 1400 K in 9 ps and then to 100 K, and relaxed it. r²SCAN at 500 eV (PAW, Γ point, dipole correction) then relaxed it for up to 12 steps, towards 0.12 eV/Å. Atoms tagged 0 stayed where the potentials put them, and those tagged 2 moved as one body. The undoped stacks' and crystalline oxides' values were calculated beforehand in the DFT code, with the same PAW files. A threshold shift is the vacuum step of a blank, which is the same stack with a layer of HfO₂, less this stack's.", "check_against_measurements": "This method missed its check: for six elements, differences between mean shifts were 0.32 V off, where 0.25 was allowed and predicting no change gives 0.44. That supports a large change's direction, and not its size. The other quantities are unchecked.", "limits": "There is no silicon channel, gate metal or fixed charge, and the layer was put at the interface by hand. The potentials have no explicit long-range electrostatics. PET-MAD's energies favour large dipoles more than r²SCAN's do, so it probably exaggerates differences between layers. The slab's free faces can set its gap. The melt's height is fixed by an assumed volume for each oxide, which the added thickness mostly repeats.", "note": "This is one small glass. Its step scatters from glass to glass by 0.6 to 1.2 V, depending on the layer, so only the mean of many is a prediction. A state's shares are as the DFT code divides it among the atoms, and another division would give other shares.", "zero_of_the_shifts": "The blank only adds HfO₂ to HfO₂, which should shift nothing, yet its vacuum step lies 0.26 ± 0.05 V from that of the stack with no layer, for an unknown cause. So the zero of these shifts is unsure by about that much, and those from the blank were mostly more negative than the measured ones.", "threshold_shift_of_all_cells_V": {"mean": -0.609, "standard_error": 0.068, "cells": 127, "mean_from_the_stack_with_no_layer": -0.345}, "r2SCAN": {"vacuum_step_hafnia_less_silica_eV": 0.02, "slab_gap_eV": 3.812, "highest_filled_state_shares": {"O": 0.94, "Si": 0.0, "Hf": 0.01, "B": 0.01, "La": 0.03}, "lowest_empty_state_shares": {"O": 0.67, "Si": 0.32, "Hf": 0.0, "B": 0.0, "La": 0.01}, "threshold_shift_V": -1.647, "largest_force_left_eV_per_angstrom": 0.082, "dopants": {"B": {"effective_coordination_number": 2.96, "oxygen_bond_angstrom": 1.381, "share_of_its_oxygens_on_Si": 0.17, "share_of_its_oxygens_on_Hf": 0.33}, "La": {"effective_coordination_number": 5.56, "oxygen_bond_angstrom": 2.439, "share_of_its_oxygens_on_Si": 0.5, "share_of_its_oxygens_on_Hf": 0.42}}, "Si_O_Si_bridges": 42, "oxygens_on_one_Si": 12, "O_O_bonds": 0}, "structure_from_the_learned_potentials": {"cell_angstrom": [10.5, 10.5, 30.0], "elements": "O O O Si O Si Si Si O O O O O O Si O Si Si O O O O O O Si O Si O O Si Si Si O Si O O O Si Si O O O O O O O O Si O O O Si O Si O O O O O O Si O Si O Si O Si O Si O Si O O O O O O O Hf O O O O O O Hf Hf Hf O Hf O Hf O O Hf O O O O O O O O O O Hf O O Hf O O O O Hf O Hf Hf O O O O Hf O Hf O O Hf O O O Hf Hf O O Hf Hf Hf Hf O Hf Hf O O Hf O O O O O B La O O O La O O La La La O O La B", "tags": "10100011111111100111100011000101010111110011101110101110000000100111000011211211212212221111122212121121122211221111222221211221111121222221222111111111111111111111", "positions_angstrom": [[5.405, 9.35, 10.338], [4.009, 0.845, 6.086], [1.982, 2.072, 12.039], [4.506, 9.771, 6.201], [3.148, 3.468, 6.553], [2.521, 4.906, 7.149], [3.913, 5.009, 9.984], [9.402, 4.08, 10.257], [3.546, 1.003, 13.772], [9.358, 5.239, 11.416], [1.064, 4.508, 12.647], [10.233, 9.498, 12.194], [2.733, 4.275, 10.771], [7.678, 9.178, 12.696], [5.824, 2.111, 17.136], [4.399, 2.02, 8.446], [7.486, 9.611, 6.392], [5.101, 2.357, 9.855], [4.314, 1.576, 16.803], [4.442, 1.776, 11.213], [8.491, 0.576, 10.995], [7.993, 0.663, 6.251], [10.472, 0.589, 6.635], [8.596, 8.468, 5.978], [8.049, 1.685, 9.916], [5.59, 7.638, 12.281], [9.773, 7.464, 6.534], [3.448, 8.718, 5.489], [9.188, 4.302, 8.663], [3.608, 2.09, 12.588], [3.411, 1.947, 7.148], [6.66, 8.116, 13.484], [0.634, 7.739, 5.644], [1.524, 3.508, 11.456], [2.069, 1.305, 7.806], [2.163, 8.683, 12.627], [0.227, 6.936, 12.834], [8.719, 9.6, 11.558], [10.202, 5.409, 12.814], [9.678, 4.926, 14.266], [2.666, 6.396, 6.441], [0.243, 10.16, 9.031], [8.841, 8.644, 10.238], [5.195, 4.003, 10.004], [3.841, 3.556, 13.186], [9.349, 5.873, 6.461], [6.488, 1.561, 9.617], [0.789, 8.217, 12.011], [0.827, 7.91, 10.411], [8.902, 1.745, 8.529], [8.228, 3.084, 10.695], [9.834, 4.478, 7.174], [4.078, 6.457, 10.772], [0.132, 4.5, 15.57], [0.334, 3.329, 10.395], [1.863, 9.152, 7.33], [10.144, 7.732, 8.11], [6.03, 9.548, 5.619], [9.42, 3.087, 6.369], [0.948, 4.583, 7.323], [9.185, 1.55, 6.929], [3.348, 5.159, 8.507], [5.186, 7.712, 10.703], [7.209, 9.273, 7.955], [2.166, 7.961, 6.215], [5.774, 3.718, 16.68], [10.265, 8.634, 9.417], [4.626, 5.572, 14.892], [1.078, 0.036, 7.691], [4.611, 9.432, 7.798], [5.838, 8.989, 8.753], [5.655, 7.423, 9.141], [1.774, 10.016, 16.078], [8.977, 5.81, 19.402], [1.733, 4.322, 24.458], [3.668, 3.378, 20.037], [0.087, 9.633, 18.9], [4.172, 0.813, 24.508], [9.954, 1.078, 19.026], [6.304, 4.32, 20.708], [1.768, 2.575, 22.502], [8.126, 0.582, 19.684], [1.732, 0.822, 24.455], [6.984, 7.816, 24.459], [2.933, 0.566, 20.022], [5.609, 4.316, 22.985], [0.361, 4.318, 22.983], [8.278, 6.065, 24.083], [0.831, 4.418, 20.771], [7.1, 2.397, 20.371], [9.741, 1.321, 16.993], [1.931, 6.26, 20.471], [5.955, 2.487, 18.744], [4.174, 4.315, 24.509], [5.609, 0.814, 22.986], [9.422, 0.818, 24.511], [4.521, 7.351, 17.187], [1.77, 9.566, 22.501], [5.628, 9.398, 18.748], [9.425, 4.317, 24.508], [9.653, 1.183, 14.646], [0.524, 7.746, 20.765], [9.741, 2.57, 22.693], [3.372, 4.828, 17.413], [8.906, 2.972, 19.575], [8.276, 9.565, 24.084], [9.746, 9.57, 22.695], [4.492, 2.565, 22.695], [6.864, 9.613, 20.275], [3.729, 5.907, 19.693], [7.019, 6.067, 22.499], [9.744, 6.067, 22.689], [2.735, 8.511, 18.424], [4.779, 4.389, 18.795], [5.864, 7.768, 20.878], [10.28, 4.341, 18.894], [8.274, 2.567, 24.086], [4.494, 9.564, 22.693], [7.02, 9.561, 22.502], [6.984, 4.319, 24.455], [1.734, 7.816, 24.452], [2.49, 6.738, 16.966], [1.77, 6.064, 22.496], [9.791, 7.72, 18.594], [0.924, 2.579, 18.794], [4.494, 6.064, 22.692], [0.358, 0.82, 22.985], [5.921, 0.834, 20.954], [0.476, 0.848, 20.847], [8.421, 8.056, 17.234], [1.808, 9.468, 20.213], [2.13, 2.31, 20.41], [9.426, 7.815, 24.505], [0.996, 6.106, 18.626], [0.361, 7.816, 22.98], [5.612, 7.814, 22.986], [3.025, 6.064, 24.081], [3.024, 2.566, 24.084], [4.174, 7.814, 24.509], [7.278, 6.255, 20.356], [3.026, 9.563, 24.083], [7.018, 2.565, 22.502], [6.981, 0.815, 24.455], [4.505, 7.763, 19.234], [8.253, 8.126, 20.02], [1.557, 5.294, 15.49], [6.124, 6.075, 18.737], [6.847, 1.033, 16.575], [10.385, 9.108, 15.035], [10.09, 1.808, 15.757], [6.431, 6.196, 16.128], [0.53, 2.874, 15.546], [2.852, 7.742, 15.286], [9.801, 4.667, 16.931], [4.135, 9.667, 16.381], [0.704, 7.919, 16.906], [5.994, 8.908, 14.743], [3.212, 6.435, 13.519], [1.252, 0.207, 13.852], [3.53, 3.48, 15.532], [7.408, 6.862, 14.093], [3.109, 8.017, 20.808], [8.255, 9.896, 15.786], [0.812, 8.991, 16.029]]}, "structure_after_r2SCAN": {"cell_angstrom": [10.5, 10.5, 30.0], "elements": "O O O Si O Si Si Si O O O O O O Si O Si Si O O O O O O Si O Si O O Si Si Si O Si O O O Si Si O O O O O O O O Si O O O Si O Si O O O O O O Si O Si O Si O Si O Si O Si O O O O O O O Hf O O O O O O Hf Hf Hf O Hf O Hf O O Hf O O O O O O O O O O Hf O O Hf O O O O Hf O Hf Hf O O O O Hf O Hf O O Hf O O O Hf Hf O O Hf Hf Hf Hf O Hf Hf O O Hf O O O O O B La O O O La O O La La La O O La B", "tags": "10100011111111100111100011000101010111110011101110101110000000100111000011211211212212221111122212121121122211221111222221211221111121222221222111111111111111111111", "positions_angstrom": [[5.43, 9.352, 10.336], [4.009, 0.845, 6.086], [2.1, 2.113, 12.042], [4.506, 9.771, 6.201], [3.148, 3.468, 6.553], [2.521, 4.906, 7.149], [3.978, 4.999, 9.957], [9.428, 4.092, 10.271], [3.811, 1.209, 13.772], [9.418, 5.243, 11.437], [1.196, 4.605, 12.532], [10.425, 9.539, 12.117], [2.804, 4.18, 10.649], [7.852, 9.259, 12.681], [6.397, 2.112, 16.979], [4.399, 2.02, 8.446], [7.486, 9.611, 6.392], [5.168, 2.382, 9.81], [4.87, 1.577, 16.741], [4.54, 1.834, 11.184], [8.612, 0.623, 10.983], [7.993, 0.663, 6.251], [10.472, 0.589, 6.635], [8.596, 8.468, 5.978], [8.082, 1.703, 9.924], [5.793, 7.622, 12.24], [9.773, 7.464, 6.534], [3.448, 8.718, 5.489], [9.188, 4.302, 8.663], [3.738, 2.235, 12.541], [3.411, 1.947, 7.148], [6.928, 8.086, 13.401], [0.634, 7.739, 5.644], [1.585, 3.512, 11.411], [2.069, 1.305, 7.806], [2.37, 8.624, 12.477], [0.319, 6.991, 12.781], [8.888, 9.656, 11.54], [10.321, 5.465, 12.798], [9.982, 4.954, 14.301], [2.666, 6.396, 6.441], [0.243, 10.16, 9.031], [8.906, 8.656, 10.251], [5.284, 4.029, 9.91], [3.944, 3.728, 13.058], [9.349, 5.873, 6.461], [6.531, 1.547, 9.58], [0.943, 8.22, 11.94], [0.915, 7.893, 10.341], [8.902, 1.745, 8.529], [8.23, 3.114, 10.686], [9.834, 4.478, 7.174], [4.165, 6.422, 10.794], [0.569, 4.477, 15.482], [0.346, 3.301, 10.407], [1.863, 9.152, 7.33], [10.144, 7.732, 8.11], [6.03, 9.548, 5.619], [9.42, 3.087, 6.369], [0.948, 4.583, 7.323], [9.185, 1.55, 6.929], [3.348, 5.159, 8.507], [5.252, 7.71, 10.716], [7.209, 9.273, 7.955], [2.166, 7.961, 6.215], [6.302, 3.703, 16.494], [10.308, 8.625, 9.414], [5.0, 5.524, 14.772], [1.078, 0.036, 7.691], [4.611, 9.432, 7.798], [5.838, 8.989, 8.753], [5.655, 7.423, 9.141], [2.24, 9.99, 15.973], [9.635, 5.805, 19.336], [2.436, 4.31, 24.314], [4.327, 3.332, 19.895], [0.72, 9.624, 18.784], [4.875, 0.801, 24.364], [10.586, 1.055, 18.874], [6.936, 4.311, 20.568], [2.471, 2.564, 22.358], [8.745, 0.569, 19.493], [2.435, 0.81, 24.311], [7.688, 7.805, 24.315], [3.579, 0.554, 19.824], [6.312, 4.304, 22.841], [1.064, 4.307, 22.839], [8.981, 6.053, 23.939], [1.518, 4.391, 20.639], [7.745, 2.386, 20.223], [10.256, 1.299, 16.87], [2.591, 6.253, 20.342], [6.641, 2.513, 18.564], [4.878, 4.303, 24.365], [6.312, 0.802, 22.842], [10.125, 0.806, 24.367], [5.073, 7.299, 17.054], [2.473, 9.555, 22.357], [6.258, 9.371, 18.594], [10.128, 4.305, 24.364], [10.063, 1.118, 14.529], [1.192, 7.74, 20.636], [10.444, 2.558, 22.549], [3.934, 4.793, 17.327], [9.576, 2.941, 19.508], [8.979, 9.553, 23.94], [10.449, 9.558, 22.551], [5.196, 2.553, 22.551], [7.502, 9.608, 20.121], [4.391, 5.882, 19.593], [7.722, 6.056, 22.356], [10.447, 6.056, 22.545], [3.349, 8.494, 18.268], [5.404, 4.376, 18.669], [6.508, 7.758, 20.726], [10.912, 4.319, 18.824], [8.978, 2.555, 23.942], [5.197, 9.552, 22.549], [7.724, 9.55, 22.358], [7.687, 4.307, 24.312], [2.437, 7.804, 24.308], [3.048, 6.697, 16.878], [2.473, 6.052, 22.352], [10.404, 7.712, 18.497], [1.561, 2.562, 18.63], [5.198, 6.053, 22.548], [1.061, 0.809, 22.841], [6.58, 0.826, 20.802], [1.145, 0.836, 20.7], [9.024, 8.089, 17.16], [2.443, 9.478, 20.078], [2.772, 2.288, 20.251], [10.129, 7.803, 24.361], [1.643, 6.074, 18.515], [1.064, 7.804, 22.836], [6.316, 7.802, 22.842], [3.728, 6.052, 23.937], [3.727, 2.554, 23.94], [4.877, 7.802, 24.365], [7.906, 6.246, 20.212], [3.729, 9.552, 23.939], [7.721, 2.553, 22.359], [7.684, 0.804, 24.312], [5.149, 7.741, 19.093], [8.89, 8.121, 19.913], [2.01, 5.24, 15.372], [6.765, 6.054, 18.576], [7.387, 1.058, 16.341], [10.871, 9.03, 14.95], [10.517, 1.778, 15.618], [6.834, 6.119, 15.926], [0.922, 2.856, 15.355], [3.314, 7.724, 15.188], [10.347, 4.639, 16.896], [4.597, 9.659, 16.347], [1.258, 7.867, 16.81], [6.336, 8.788, 14.733], [3.434, 6.327, 13.46], [1.639, 0.151, 13.766], [3.985, 3.427, 15.473], [7.789, 6.834, 13.849], [3.765, 8.021, 20.637], [8.714, 9.808, 15.67], [1.323, 8.932, 15.93]]}, "run_times": ["melt and quench of 2 cells with the learned potential PET-MAD, 64 runs (164 atoms): 2,073 to 5,187 s each on 4 vCPUs (AMD EPYC, Intel Xeon).", "r²SCAN relaxation, 127 runs (164 atoms): 141 to 1,256 s each on 16 vCPUs (AMD EPYC, Intel Xeon).", "HSE06 single point, 4 runs (164 atoms): 614 to 1,033 s each on 16 vCPUs (Intel Xeon)."]}